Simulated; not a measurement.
{"formula": "CaH4I2O10·4H2O", "space_group": "C2/c", "property": "spin–orbit splittings at the band edges", "method": {"name": "r²SCAN with spin–orbit coupling", "program": "dft", "known_error": "In our tests on 11 semiconductors with no atom heavier than tellurium, r²SCAN's split-off energies were typically 5% under the measured ones (in Carrier and Wei, arXiv:cond-mat/0403409), while its gaps are usually too narrow, and its spin splittings have had only one test against measurement (Sakano et al., arXiv:1205.3005)."}, "notes": ["The bands, and so the gap, were made self-consistent with spin–orbit coupling, with no atom moved.", "The crystal has an inversion, which with time reversal keeps every level twofold, so no band's spins are split.", "Coordinates of k are in the reciprocal axes of the conventional cell.", "The remaining notes are on the crystal's structure and ground state.", "The gap in r²SCAN+rVV10 is typically 20 to 30% too narrow, by our tests."], "values": {"r²SCAN_gap_without_the_coupling_eV": 3.14, "r²SCAN_gap_with_the_coupling_eV": 3.15, "valence_top_at": "near k = (0.17, 0, −0.5)", "conduction_bottom_at": "Γ", "valence_spin_splitting_meV": 0, "valence_spin_splitting_coefficient_α_eV_Å": 0, "conduction_spin_splitting_meV": 0, "conduction_spin_splitting_coefficient_α_eV_Å": 0}, "structure": {"cell": {"a": 19.822, "b": 5.484, "c": 11.259, "beta": 120.02}, "sites": [["Ca", "4e", 0, 0.0749, 0.25], ["H", "8f", 0.0325, 0.4163, 0.6547], ["H", "8f", 0.0372, 0.2552, 0.0379], ["H", "8f", 0.0803, 0.2004, 0.6485], ["H", "8f", 0.1194, 0.2665, 0.1721], ["H", "8f", 0.1686, 0.1803, 0.9827], ["H", "8f", 0.2415, 0.0944, 0.8096], ["I", "8f", 0.1784, 0.2636, 0.5218], ["O", "8f", 0.0291, 0.2404, 0.6383], ["O", "8f", 0.064, 0.2687, 0.1386], ["O", "8f", 0.0833, 0.3807, 0.4087], ["O", "8f", 0.1423, 0.0398, 0.9215], ["O", "8f", 0.17, 0.1481, 0.6641], ["O", "8f", 0.2134, 0.3502, 0.3878], ["O", "8f", 0.2096, 0.4158, 0.0972]], "relaxed_in": "r²SCAN+rVV10", "starting_structure": "a measured one from the Crystallography Open Database"}, "ground_state": {"method": "r²SCAN+rVV10", "program": "dft", "energy_above_hull_meV_per_atom": 39, "magnetic_order": "none"}, "notes_on_the_results": {"notes": ["Without the coupling, neither edge is a threefold level that lies clear of the other bands, so no split-off energy is given."]}, "run_times": {"this_property": ["r²SCAN single point, 2 runs (58 atoms): 10 s (24 k-points) and 22 s (96 k-points) on 16 vCPUs (AMD EPYC).", "r²SCAN single point with band energies, 3 runs (58 atoms, 24 k-points): from 11 s (bands at 11 k-points) to 23 s (bands at 61 k-points) on 16 vCPUs (AMD EPYC), summing to 50 s.", "r²SCAN+SOC single point with band energies (58 atoms, 24 k-points, with a search for the band edges over many further k-points): 40 s on 16 vCPUs (AMD EPYC).", "Together these used 33 vCPU-minutes."]}}